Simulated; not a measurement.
{"formula": "Ti2Ni3Al", "space_group": "Cmmm", "property": "orbital make-up of the electronic states", "method": {"name": "r²SCAN, with Löwdin's projections of the states", "program": "our DFT code", "known_error": "In our tests on 61 crystals, our DFT code and VASP agreed within 0.05 eV on a centre and 1 point on a share nine times in ten, but another choice of orbitals often changes a share by 10 to 60% of itself, and typically moves a centre by 0.1 eV, or by 0.3 for an early metal's d and 0.7 for a metal's p."}, "notes": ["Our DFT code projects the states on free atoms' orbitals, made orthogonal by Löwdin's method, and our own script averages over energy, so counts and shares are approximate.", "A shell's centre is the mean energy of the middle 80% of its filled states, over all its element's atoms, and its marks are the means around their 10% and 90% points. Its count includes its share of the bonds, so a formally empty shell has one too.", "Energies are from the Fermi level, and states are counted down to −12 eV, or −17 for Ti 3d and Al 3p. A shell may have gaps between its marks, so its centre is a mean and needn't be a level. Weight in a distant band can pull a mark far out, and the centre too.", "Densities of states are of both spins, and are converged to about 5%, except beside narrow peaks and in dips. Those at the Fermi level are averaged over about 0.1 eV, so beside a steep edge they take in its tail.", "The rest of the states lies in shells that aren't named, such as most elements' outer s, or in no orbital, as between the atoms. Most metals' empty p shells aren't projected on, so their neighbours' counts and shares take in part of that weight."], "structure": {"cell": {"a": 4.15, "b": 12.528, "c": 2.988}, "sites": [["Ti", "4i", 0, 0.3378, 0], ["Ni", "2c", 0.5, 0, 0.5], ["Ni", "4j", 0, 0.1768, 0.5], ["Al", "2a", 0, 0, 0]], "relaxed_in": "r²SCAN", "starting_structure": "a calculated one from the Alexandria database"}, "values": {"filled_shells": {"Ti 3d": {"electrons_per_atom": 2.9, "centre_eV": -2.6, "lower_mark_eV": -4.5, "upper_mark_eV": -0.4}, "Ni 3d": {"electrons_per_atom": 8.8, "centre_eV": -2.56, "lower_mark_eV": -3.8, "upper_mark_eV": -1.2}, "Al 3p": {"electrons_per_atom": 2.6, "centre_eV": -3.74, "lower_mark_eV": -6.7, "upper_mark_eV": -0.8}}, "states_at_the_fermi_level_per_eV_per_atom": 0.64, "mean_states_per_eV_per_atom_in_ranges_from_the_fermi_level": {"−1.5 to 0 eV": 0.64, "−0.3 to 0 eV": 0.67, "0 to 0.3 eV": 0.87, "0 to 1.5 eV": 1.04}, "shares_at_the_fermi_level_percent": {"Ti 3d": 47, "Ni 3d": 35, "Al 3p": 5, "the rest": 13}, "states_at_the_fermi_level_per_eV_per_atom_of_its_element": {"Ti 3d": 0.9, "Ni 3d": 0.44, "Al 3p": 0.2}}, "ground_state": {"method": "r²SCAN", "program": "our DFT code", "energy_above_hull_meV_per_atom": 96, "magnetic_order": "none"}, "notes_on_the_results": {"notes": ["Within 1.5 eV of the Fermi level the density of states, per eV and atom and averaged over about 0.1 eV, is highest (1.47) at +0.45 eV. It stays above half of that from +0.08 to +0.97 eV. Within 1.5 eV of the Fermi level it is lowest (0.27) at −1.20 eV."]}, "run_times": {"this_property": ["Our DFT code, r²SCAN single point with density of states (6 atoms, 972 k-points, 6,358-point k-mesh for the density of states): 12 s on 16 vCPUs (AMD EPYC)."]}}